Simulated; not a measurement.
{"material": "amorphous Al₆₇B₁₇Ge₁₆ oxide", "family": "silicate glasses and oxynitrides", "design": {"base": "Al", "second": "Ge", "second_percent": 16, "third": "B", "third_percent": 17, "fourth": null, "fourth_percent": 0, "nitrogen": 0}, "nominal_atomic_percent": {"Al": 25.97, "B": 6.59, "Ge": 6.2, "O": 61.24}, "method": "One cell of this glass, which learned potentials quenched from the melt and DFT then relaxed. One cell's values scatter about the glass's. Springs kept the hot anions from pairing. So fast a quench leaves more disorder than a real glass has, and the composition may really crystallise or unmix. VASP then calculated the cells in r²SCAN+rVV10 at one k-point, without spin. A cell counts as relaxed if no force is over 0.15 eV/Å. A learned potential proposes how the ions follow a strain or a field, and directions in which it slides are pinned. That can leave one cell's modulus a fifth too high. The moduli are Voigt's averages, an upper bound. Neighbours are counted within 1.32 times the cation's usual distance to its three nearest anions, and their means are over the cations. The mean bond length averages each kind of bond's median. The formation energy is from the elements' crystals and molecules, whose runs had their own cutoff and k-meshes, with no correction. The electrons' responses are plain r²SCAN's. The spectrum is of independent electrons on a finer mesh, with the empty bands raised by HSE06's shift. Tauc's line is fitted where α is 30,000 to 200,000 per cm, and no gap is given where it ends well below the cells' lowest transitions. The index is at 633 nm, from ε∞ in a finite field, with that spectrum's dispersion.", "check_against_measurements": {"summary": "Against measurements on dense films and bulk glasses of oxides and oxynitrides, this method's mean error, and its root-mean-square error in a change, were: density 1% low and 5% (45 cases); Young's modulus 18% low and 21% (29 cases); index 1% high and 3% (34 cases); dielectric constant κ 3% low and 37% (76 cases); Tauc gap 13% low and 23% (31 cases, and 1 with no value). Over amorphous materials of all sorts, they were 1% high and 2% for 50 bond lengths, and 1% high and 13% for 53 coordination numbers. No formation energy or thermal conductivity was compared.", "properties": {"density": {"bar": "met", "least_change_taken_as_resolved": "12%"}, "Young's modulus": {"bar": "missed, with an error in a change of 21% (23% among films), against a bar of 11% and 64% for predicting no change", "least_change_taken_as_resolved": "26%"}, "refractive index": {"bar": "missed, with an error in a change of 4.1% among films, against a bar of 3.5% and 19% for predicting no change", "least_change_taken_as_resolved": "7%"}, "dielectric constant κ": {"bar": "missed, with an error in a change of 37% (45% among films), against a bar of 15% and 90% for predicting no change", "least_change_taken_as_resolved": "45%"}, "Tauc gap": {"bar": "missed, with an error in a change of 23%, against a bar of 9% and 39% for predicting no change", "least_change_taken_as_resolved": "26%"}, "mean bond length": {"bar": "missed, with an error in a change of 2.7% among films, against a bar of 2% and 22% for predicting no change", "least_change_taken_as_resolved": "4%"}, "mean coordination number": {"bar": "missed, with an error in a change of 13% (15% among films), against a bar of 10% and 69% for predicting no change", "least_change_taken_as_resolved": "17%"}}}, "atoms_in_the_cell": {"Al": 25, "B": 7, "Ge": 6, "O": 60}, "density_g_per_cm3": 3.37, "youngs_modulus_gpa": 144.863, "mean_coordination": 4.447, "mean_bond_length_angstrom": 1.767, "formation_energy_ev_per_atom": -2.821, "bulk_modulus_gpa": 102.669, "shear_modulus_gpa": 57.265, "failures": [], "structure_from_the_learned_potential": {"cubic_cell_side_angstrom": 10.199, "positions_angstrom": {"Al": [[8.016, 1.293, 6.369], [9.214, 3.257, 1.838], [0.143, 2.891, 7.025], [0.103, 5.584, 6.814], [2.546, 3.764, 1.734], [10.094, 5.829, 1.919], [1.016, 1.024, 2.84], [6.865, 5.396, 2.959], [0.395, 10.157, 5.804], [5.752, 6.462, 5.162], [9.095, 7.931, 3.599], [8.396, 0.206, 1.691], [5.345, 1.187, 5.896], [5.36, 5.528, 0.647], [8.285, 2.293, 9.279], [6.238, 2.612, 1.187], [9.313, 3.01, 4.612], [6.775, 9.114, 4.274], [2.923, 4.733, 6.053], [2.685, 2.02, 4.494], [0.898, 9.437, 0.296], [4.677, 6.136, 7.687], [7.206, 6.774, 8.29], [0.558, 4.217, 9.831], [9.834, 6.928, 9.084]], "B": [[5.906, 9.185, 1.451], [6.538, 3.55, 5.199], [1.586, 0.583, 8.26], [4.166, 8.927, 5.699], [7.878, 7.007, 0.973], [3.899, 5.98, 2.884], [5.726, 1.989, 8.533]], "Ge": [[3.451, 3.493, 9.16], [2.313, 8.084, 7.467], [3.308, 8.134, 1.588], [8.497, 9.505, 8.596], [4.29, 0.623, 2.665], [1.633, 7.291, 4.506]], "O": [[4.105, 4.146, 0.448], [4.207, 5.84, 5.899], [8.388, 9.586, 3.337], [6.722, 4.824, 4.709], [5.672, 9.599, 2.825], [7.132, 9.359, 0.973], [6.335, 1.328, 7.521], [7.641, 2.707, 5.058], [9.775, 1.607, 5.653], [2.4, 2.196, 2.677], [0.278, 8.524, 4.926], [2.86, 8.225, 5.72], [1.896, 0.241, 9.509], [5.443, 3.024, 5.777], [8.64, 4.777, 2.607], [1.546, 0.632, 4.508], [5.188, 6.153, 3.457], [1.51, 9.723, 7.279], [3.752, 7.596, 8.218], [0.994, 7.02, 7.829], [9.863, 4.178, 5.753], [5.733, 5.876, 9.158], [3.41, 4.696, 7.883], [8.665, 2.504, 7.631], [8.939, 7.338, 1.803], [1.991, 3.189, 10.097], [3.989, 6.435, 1.44], [1.244, 1.77, 7.797], [8.148, 6.785, 9.873], [0.584, 4.333, 8.046], [8.891, 6.308, 7.649], [4.366, 2.137, 8.526], [7.483, 7.402, 4.277], [4.167, 10.111, 6.311], [9.024, 10.016, 6.984], [9.261, 3.346, 0.052], [6.819, 0.326, 5.337], [9.934, 2.289, 3.14], [0.084, 0.128, 1.613], [3.219, 4.774, 3.026], [6.706, 6.593, 1.514], [2.887, 9.823, 2.353], [4.791, 8.799, 0.787], [4.885, 1.591, 1.404], [5.219, 8.327, 5.087], [9.878, 8.685, 9.413], [7.816, 1.955, 1.724], [7.125, 8.565, 8.33], [1.555, 5.915, 5.658], [1.812, 8.047, 0.754], [0.762, 4.225, 1.75], [4.323, 1.371, 4.254], [8.598, 0.644, 9.734], [0.302, 5.893, 0.119], [6.196, 4.246, 1.731], [6.251, 6.511, 6.865], [2.977, 7.278, 3.297], [6.514, 2.534, 9.567], [2.323, 3.184, 5.658], [0.323, 6.703, 3.408]]}}, "structure_relaxed_by_dft": {"cubic_cell_side_angstrom": 10.188, "positions_angstrom": {"Al": [[8.003, 1.295, 6.367], [9.2, 3.262, 1.841], [0.148, 2.891, 7.024], [0.107, 5.58, 6.808], [2.545, 3.747, 1.738], [10.092, 5.835, 1.911], [1.011, 1.012, 2.838], [6.867, 5.41, 2.952], [0.385, 10.145, 5.805], [5.746, 6.464, 5.149], [9.089, 7.922, 3.597], [8.384, 0.209, 1.682], [5.337, 1.187, 5.893], [5.36, 5.521, 0.641], [8.276, 2.297, 9.278], [6.217, 2.619, 1.186], [9.31, 3.003, 4.612], [6.767, 9.112, 4.256], [2.921, 4.726, 6.05], [2.679, 2.015, 4.495], [0.901, 9.419, 0.302], [4.679, 6.121, 7.668], [7.198, 6.766, 8.274], [0.565, 4.218, 9.831], [9.824, 6.93, 9.068]], "B": [[5.899, 9.158, 1.44], [6.528, 3.556, 5.196], [1.593, 0.592, 8.263], [4.162, 8.921, 5.695], [7.866, 7.025, 0.965], [3.896, 5.96, 2.882], [5.724, 1.99, 8.518]], "Ge": [[3.448, 3.479, 9.148], [2.318, 8.089, 7.474], [3.298, 8.106, 1.591], [8.469, 9.496, 8.594], [4.273, 0.613, 2.663], [1.635, 7.29, 4.512]], "O": [[4.122, 4.115, 0.449], [4.2, 5.837, 5.881], [8.379, 9.577, 3.33], [6.712, 4.826, 4.697], [5.663, 9.589, 2.816], [7.136, 9.322, 0.972], [6.344, 1.328, 7.509], [7.636, 2.712, 5.059], [9.767, 1.607, 5.653], [2.398, 2.179, 2.674], [0.266, 8.515, 4.932], [2.85, 8.221, 5.715], [1.903, 0.238, 9.514], [5.428, 3.026, 5.773], [8.633, 4.79, 2.596], [1.536, 0.628, 4.508], [5.184, 6.148, 3.445], [1.508, 9.721, 7.277], [3.765, 7.586, 8.205], [0.997, 7.02, 7.823], [9.851, 4.176, 5.753], [5.737, 5.852, 9.138], [3.416, 4.688, 7.872], [8.663, 2.503, 7.632], [8.934, 7.343, 1.799], [1.991, 3.181, 10.096], [3.973, 6.405, 1.425], [1.258, 1.785, 7.8], [8.141, 6.788, 9.853], [0.587, 4.334, 8.045], [8.883, 6.31, 7.629], [4.362, 2.124, 8.503], [7.462, 7.389, 4.252], [4.168, 10.1, 6.321], [9.011, 10.01, 6.981], [9.26, 3.34, 0.059], [6.811, 0.331, 5.324], [9.927, 2.29, 3.135], [0.08, 0.128, 1.607], [3.216, 4.753, 3.031], [6.694, 6.599, 1.503], [2.868, 9.797, 2.351], [4.782, 8.767, 0.783], [4.877, 1.583, 1.402], [5.212, 8.322, 5.072], [9.869, 8.685, 9.402], [7.798, 1.958, 1.723], [7.095, 8.556, 8.316], [1.555, 5.903, 5.658], [1.798, 8.018, 0.753], [0.767, 4.226, 1.746], [4.316, 1.361, 4.256], [8.569, 0.648, 9.742], [0.299, 5.893, 0.114], [6.198, 4.251, 1.73], [6.249, 6.502, 6.847], [2.98, 7.263, 3.298], [6.505, 2.543, 9.558], [2.318, 3.175, 5.663], [0.333, 6.707, 3.402]]}}, "run_times": ["melt and quench on the learned potential PET-MAD-S 1.6 (with VASP's single points, to correct its pressure), 6 runs (98 to 103 atoms): 6,114 to 6,557 s each on 4 vCPUs (AMD EPYC).", "r²SCAN+rVV10 relaxation in VASP, 6 runs (98 to 103 atoms): 324 to 2,137 s each on 16 vCPUs (AMD EPYC, Intel Xeon).", "r²SCAN response to a field in VASP, 4 runs (98 to 103 atoms): 1,024 to 1,337 s each on 16 vCPUs (AMD EPYC).", "r²SCAN+rVV10 force constants in VASP, 4 runs (98 to 103 atoms): 734 to 1,047 s each on 16 vCPUs (AMD EPYC, Intel Xeon).", "r²SCAN+rVV10 elastic constants in VASP, 6 runs (98 to 103 atoms): 1,377 to 1,856 s each on 16 vCPUs (AMD EPYC, Intel Xeon).", "HSE06 levels in VASP, 4 runs (98 to 103 atoms): 155 to 209 s each on 16 vCPUs (AMD EPYC).", "r²SCAN optical spectrum in VASP, 4 runs (98 to 103 atoms): 338 to 649 s each on 16 vCPUs (AMD EPYC, Intel Xeon)."]}